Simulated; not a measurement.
{"formula": "Ca6ZrO8", "space_group": "Fm-3m", "property": "lattice thermal conductivity", "of": {"temperature_K": 300}, "method": {"name": "the phonons' Boltzmann equation with three-phonon, four-phonon and isotope scattering, and wave-like tunnelling between branches, on forces from r²SCAN", "program": "The DFT code, phono3py 4.13 and FourPhonon 1.3, with our own scripts for the force constants", "known_error": "In our test of r²SCAN near 300 K on 44 crystals that are bonded in three dimensions, it lay typically 13% above single crystals' measured values and 50% above polycrystals', and one in ten was off by a factor of 2."}, "notes": ["The crystal is taken as perfectly ordered, and any mixing of its elements on one kind of site, as in a solid solution, would usually lower the conductivity, and greatly if their masses differ widely.", "The conductivity is a mean over directions, for the perfect lattice as it is at 0 K, whether or not that survives to this temperature.", "The force constants were fitted to the forces in 42 randomly displaced supercells, with Born charges found by perturbation theory with r²SCAN.", "The strongest bonds set the cubic forces' share, which says little of a loosely held atom.", "The carriers' medians are weighted by the heat that each mode carries, and that of the free path needn't be the product of the other two. These medians follow whichever modes still carry the heat, so more scattering can raise them.", "Branches are counted from the lowest at each wavevector.", "The phonons' mesh has 729 wavevectors, and a listed mode's share of the heat is that of all its equivalent wavevectors together. The modes nearest Γ also stand for the longer waves that the mesh misses, so their shares, and those of the lowest frequencies, depend on the mesh.", "Tunnelling between branches is in the conductivity, and is left out of the shares of the heat and of the medians.", "The grains' walls are taken to scatter every phonon.", "An element's sites are numbered in the order in which the structure lists them.", "Wavevectors q are in the reciprocal axes of the conventional cell.", "The remaining notes are on the crystal's structure and ground state.", "The gap in r²SCAN is typically 20 to 30% too narrow, by our tests."], "values": {"conductivity_W_per_m_K": 7.5, "isotopically_pure_conductivity_W_per_m_K": 7.6, "conductivity_in_100_nm_grains_W_per_m_K": 4.6, "frequency_below_which_heat_is_carried_in_100_nm_grains_cm-1": {"50%": 100, "90%": 255}, "percent_of_heat_by_the_lowest_three_branches_in_100_nm_grains": 69, "lattice_thermal_diffusivity_mm2_per_s": 3.2, "isochoric_heat_capacity_MJ_per_m3_K": 2.35, "heat_carriers": {"median_free_path_nm": 64, "median_speed_km_per_s": 4.3, "median_lifetime_ps": 12, "percent_of_heat_capacity_that_carries_half_the_heat": 0.54}, "frequency_below_which_heat_is_carried_cm-1": {"50%": 76, "90%": 202}, "percent_of_heat_by_frequency_cm-1": {"0 to 50": 18, "50 to 100": 48, "100 to 150": 19, "150 to 200": 5, "200 to 250": 4, "250 to 300": 2, "over 300": 4}, "percent_of_heat_by_branch": {"1": 22, "2": 35, "3": 24, "4": 1, "5": 1, "6": 3, "7 to 45": 14}, "modes_that_carry_the_most_heat": [{"branch": 3, "at": "q = (1/9, 1/9, 1/9)", "equivalent_wavevectors": 8, "frequency_cm-1": 52, "speed_km_per_s": 7.6, "lifetime_ps": 34, "percent_of_heat": 10.5}, {"branch": 1, "at": "q = (2/9, 0, 0)", "equivalent_wavevectors": 6, "frequency_cm-1": 35, "speed_km_per_s": 4.4, "lifetime_ps": 67, "percent_of_heat": 4.9}, {"branch": 2, "at": "q = (2/9, 0, 0)", "equivalent_wavevectors": 6, "frequency_cm-1": 35, "speed_km_per_s": 4.4, "lifetime_ps": 67, "percent_of_heat": 4.9}, {"branch": 2, "at": "q = (2/9, 2/9, 0)", "equivalent_wavevectors": 12, "frequency_cm-1": 50, "speed_km_per_s": 4.5, "lifetime_ps": 37, "percent_of_heat": 4.7}, {"branch": 1, "at": "q = (1/3, 1/9, 1/9)", "equivalent_wavevectors": 24, "frequency_cm-1": 57, "speed_km_per_s": 4.1, "lifetime_ps": 19, "percent_of_heat": 3.6}, {"branch": 2, "at": "q = (1/3, 1/9, 1/9)", "equivalent_wavevectors": 24, "frequency_cm-1": 58, "speed_km_per_s": 4.3, "lifetime_ps": 16, "percent_of_heat": 3.5}, {"branch": 1, "at": "q = (1/9, 1/9, 1/9)", "equivalent_wavevectors": 8, "frequency_cm-1": 30, "speed_km_per_s": 4.4, "lifetime_ps": 34, "percent_of_heat": 3.4}, {"branch": 2, "at": "q = (1/9, 1/9, 1/9)", "equivalent_wavevectors": 8, "frequency_cm-1": 30, "speed_km_per_s": 4.4, "lifetime_ps": 34, "percent_of_heat": 3.4}], "heat_capacity_weighted_anharmonic_linewidth_percent_of_frequency": 1.9, "cubic_forces_at_classical_thermal_displacements_percent_of_harmonic": 15, "four_phonon_percent_of_heat_carrying_phonons_scattering": 4, "tunnelling_percent_of_conductivity": 6}, "structure": {"cell": {"a": 9.542}, "sites": [["Ca", "24d", 0, 0.25, 0.25], ["Zr", "4a", 0, 0, 0], ["O", "8c", 0.25, 0.25, 0.25], ["O", "24e", 0.2214, 0, 0]], "relaxed_in": "r²SCAN", "starting_structure": "a calculated one, made by putting other elements into a structure from the Materials Project or the Crystallography Open Database and relaxing it with the learned potential PET-OMat"}, "ground_state": {"method": "r²SCAN", "program": "dft", "energy_above_hull_meV_per_atom": 16, "magnetic_order": "none"}, "notes_on_the_results": {"notes": ["The conductivity would be 4% higher without four-phonon scattering, and unchanged in the relaxation-time approximation.", "Our own correction for the longest sound waves, which phono3py's mesh samples poorly, gives 14% of the conductivity.", "Tunnelling isn't calculated again for the mean values without four-phonon scattering, with one isotope of each element and in grains, but is held at 0.41 W/(m K).", "By the fitted force constants, the lowest optical mode at Γ is 120 cm⁻¹, with 97% of its kinetic energy on Ca; and the lowest mode of the waves that double the cell, at L, is 100 cm⁻¹, moving the atoms mostly across the wavevector, with 55% of its kinetic energy on Ca, 26% on Zr and 18% on O (15% on O2).", "A separate calculation of its harmonic spectrum, by frozen waves, found no imaginary mode at its own wavevectors."]}, "run_times": {"this_property": ["Drawing of randomly displaced supercells: 1 s on 4 vCPUs (AMD EPYC).", "r²SCAN single point, 36 runs: from 12 s (45 atoms, 4 k-points) to 33 s (45 atoms, 9 k-points) on 4 vCPUs (AMD EPYC), summing to 11 min.", "r²SCAN single point, 10 runs (75 atoms): from 10 s (4 k-points) to 21 s (2×2×2 k-mesh) on 16 vCPUs (AMD EPYC), summing to 2.3 min.", "r²SCAN DFPT permittivity and Born charges with their ground state (15 atoms, 4×4×4 k-mesh, further k-points of its own for the field's response): 11 s on 16 vCPUs (AMD EPYC).", "phono3py and FourPhonon, phonon Boltzmann transport with three-phonon scattering and randomly sampled four-phonon processes, after a fit of force constants to given forces (15 atoms, 729 three-phonon q-points): 1.7 min on 16 vCPUs (AMD EPYC).", "Together these used 1.8 vCPU-hours."]}}